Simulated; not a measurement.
{"formula": "HfIrAl2", "space_group": "Cmcm", "property": "Mössbauer parameters", "of": {"nucleus": "193Ir"}, "method": {"name": "r²SCAN", "program": "dft", "known_error": "These runs use's own PAW data, which differ from the ground state's."}, "notes": ["Spin–orbit coupling is left out, which can move the gradients at and beside Hf and Ir. In our tests it moved some heavy elements' by next to nothing, and Bi's in Bi₂Se₃ by over half."], "structure": {"cell": {"a": 4.134, "b": 9.599, "c": 6.759}, "sites": [["Hf", "4c", 0, 0.0743, 0.25], ["Ir", "4c", 0, 0.79, 0.25], ["Al", "8f", 0, 0.3608, 0.0514]], "relaxed_in": "r²SCAN", "starting_structure": "a calculated one from the Alexandria database"}, "values": {"sites": {"Ir": {"isomer_shift_mm_per_s": 1.16, "quadrupole_splitting_mm_per_s": 2.53, "Vzz_1e21_V_per_m2": 16.1, "asymmetry": 0.36, "Vzz_axis": "along c"}}}, "ground_state": {"method": "r²SCAN", "program": "dft", "energy_above_hull_meV_per_atom": 73, "magnetic_order": "none"}, "notes_on_the_results": {"notes": ["The parameters are for atoms at rest. Velocities are for the γ ray of 73 keV. The splitting has the sign of eQVzz, for the ground level's tabulated quadrupole moment Q of +751 mb (Stone, IAEA, INDC(NDS)-0833, 2021).", "By Löwdin's projections in the DFT code, Ir's d orbitals hold 8.15 electrons, and dxy + dx²−y² − (dxz + dyz)/2 − dz² is −0.02, with z along the axis of Vzz. These counts move charge from anions to cations, so they compare only between sites with like neighbours, and to about 0.03 electron. A positive imbalance makes Vzz more positive, but uneven p orbitals, which aren't counted, often outweigh it.", "The isomer shift is against Ir metal, from the density at the nucleus by a straight line that is fitted to the measured shifts of 7 sites. So few sites make the known error itself unsure, and five of them are complex ions, which we calculated in salts of our own choice."]}, "run_times": {"this_property": ["r²SCAN single point with electric field gradients (8 atoms, 2,880 k-points): 2.7 min on 4 vCPUs (Intel Xeon).", "r²SCAN single point with electric field gradients on a coarser k-mesh as a check (8 atoms, 1,350 k-points): 18 s on 4 vCPUs (Intel Xeon).", "r²SCAN single point (8 atoms, 800 k-points): 42 s on 4 vCPUs (Intel Xeon).", "Together these used 15 vCPU-minutes."]}}